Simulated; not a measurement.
{"fragment": "RhF3", "formula": "RhF3", "covered_by": "Al*, 16 in the cell, or 15.8 a nm²", "face": "RhAl(110)", "about": "Part of a network of reactions for the thermal atomic layer deposition of RhAl on itself. The slab was cut from the crystal at rev-vdW-DF2's lattice (a = 2.990 Å), and is 6.4 Å thick, with its lowest 50% of atoms held and Al and Rh outermost. In rev-vdW-DF2 it had the lowest surface energy of 8 endings of 5 low-index faces that aren't polar, each in its smallest cell, at chemical potentials midway between those of the film's equilibria with its two neighbouring solids. In rev-vdW-DF2's tests of this slab with Cl, CO and an adatom, a finer k-mesh than the energies' moved an energy of adsorption by up to 0.04 eV (2.3%), a wider cell (where the site was the same) by 0.009 eV (0.5%), and more held layers by 0.06 eV (3.7%), where the percentages are of those energies' mean size.", "method": "Plane-wave PAW DFT in our DFT code. rev-vdW-DF2 made the structures and vibrations, from starts that learned potentials proposed, and r²SCAN+rVV10, optB88-vdW and RPBE are single points on those structures. optB88-vdW is close kin to rev-vdW-DF2, so their agreement shows little. RPBE has no dispersion, so it binds large fragments too weakly, to the slab and to each other. A star marks what is adsorbed. Energies are electronic, with no zero-point energy unless they say so. PET-MAD ran with D3 dispersion. The slab is Al32Rh32, with its lowest 32 atoms held, in a cell of 1.01 nm² by 25 Å, with a dipole correction. Its k-mesh is 2×2 shifted for structures and 3×3 for energies, which are extrapolated from a Gaussian smearing of 0.2 eV. Each energy had a search for lower electronic states. rev-vdW-DF2's also tested for a magnet, and the other methods have spin only where it found one. In a bond or a structure the slab's atoms are marked (s) and the layer's (l), and z is from the slab's highest atom under the layer alone. Atoms count as bonded within 1.22 times the sum of their covalent radii plus 0.1 Å, and hollows of different stacking aren't told apart. The layer serves as the surface. Its atoms stay near their places in the lowest arrangement found in which all touch the slab, and none of the slab's moves by over about 1.8 Å. Each energy is taken against that layer alone. Whatever the equation names is added to the whole layer. Whether such a layer would form, or last at a process's temperature, isn't tested here.", "the_layer_alone_in_rev-vdW-DF2": {"copies_by_their_bonds": {"Al to 1 Al and 1 Rh": 4, "Al to 1 Al and 2 Rh": 4, "Al to 2 Al and 1 Rh": 4, "Al to 2 Al": 2, "Al to 2 Al and 2 Rh": 2}, "contacts_of_bonding_length_between_copies": {"Al–Al": 48}}, "known_errors": ["Against 9 binding energies of H, O and small molecules on Ru, Rh and Ir, derived from measurements, the mean absolute error was 0.33 eV (29% of the mean size) in rev-vdW-DF2, 0.49 (43%) in r²SCAN+rVV10, 0.33 (29%) in optB88-vdW and 0.29 (25%) in RPBE. In rev-vdW-DF2, all of them were too strong. RPBE's error is mostly that of NH₃ and two alkanes, which it binds too weakly or not at all. In rev-vdW-DF2, 7 differences between them of over 0.2 eV (0.61 on average) were 25% off, and 100% had the right sign. So rev-vdW-DF2 missed our pass mark (0.2 eV and 25%, with differences under 50% off and 85% right in sign). Trends between faces are barely tested. No measured case had a halogen, a precursor or a large ligand, or was on Mo or a compound.", "In all 26 whole reactions that were checked against tabulated enthalpies (of metal halides, carbonyls and RuO₄), all four methods put the way from the gaseous precursor to the film too far uphill, by a mean 1.6 to 1.9 eV a molecule (47% to 57% of the mean size). Their spread doesn't show this error, and how it's shared among the steps is unknown.", "That check is of clean faces. Among spectators only two values were checked, water's binding among O on Ru and CO's barrier to burning among O on Rh (with 0.44 of a layer, against the measured 0.5), and the mean absolute error was 0.18 eV (20% of the mean size) in rev-vdW-DF2, 0.33 (37%) in r²SCAN+rVV10, 0.18 (21%) in optB88-vdW and 0.27 (30%) in RPBE. These are too few for a pass.", "A lower arrangement may exist. A fragment that is no step's reactant has seldom had such a start.", "Of 161 random states and tops on covered faces, a search twice as long from another seed found one lower by over 0.1 eV for 29 (18%), by 1.12 eV at most, and only a higher one for 25. It found one for 1 of the 2 that had none.", "In 14 random cases with no spin in the narrower cells, VASP's r²SCAN+rVV10 gave the saddles' heights over their two ends within 0.008 eV of this program's on average (1.0% of their mean size), and 0.04 eV at worst."], "search": "The learned potential PET-MAD relaxed 112 starts. Another learned potential relaxed the lowest again, with more starts. DFT relaxed 2 of the proposed structures.", "outcome": "No minimum was found in which it and the layer both stay whole. In rev-vdW-DF2 the lowest of the starts that broke gave Rh* + 3 F*.", "run_times": ["a search for a fragment's layers with the learned potential PET-MAD (84 atoms): 952 s on 16 vCPUs (AMD EPYC).", "anneals by molecular dynamics, and relaxations with a learned potential, and not DFT (80 atoms): 127 s on one shared H100.", "relaxations with a learned potential, and not DFT, 2 runs (80 to 84 atoms): 1 to 43 s each on one shared H100.", "rev-vdW-DF2 relaxation of a slab in our DFT code, 4 runs (80 to 84 atoms): 39 to 215 s each on 16 vCPUs (AMD EPYC, Intel Xeon).", "rev-vdW-DF2 single point on a slab in our DFT code, with a search for lower electronic states, 3 runs (80 atoms): 18 to 218 s each on 16 vCPUs (AMD EPYC).", "a search for a fragment's poses with the learned potential PET-MAD (84 atoms): 528 s on 16 vCPUs (AMD EPYC).", "r²SCAN+rVV10 single point on a slab in our DFT code, with a search for lower electronic states (80 atoms): 91 s on 16 vCPUs (AMD EPYC).", "optB88-vdW single point on a slab in our DFT code, with a search for lower electronic states (80 atoms): 45 s on 16 vCPUs (Intel Xeon).", "RPBE single point on a slab in our DFT code, with a search for lower electronic states (80 atoms): 141 s on 16 vCPUs (Intel Xeon)."]}